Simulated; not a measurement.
{"formula": "Rb2Ag3Cl5", "space_group": "C2/m", "property": "orbital make-up of the electronic states", "method": {"name": "r²SCAN+rVV10, with Löwdin's projections of the states", "program": "our DFT code", "known_error": "In our tests on 61 crystals, our DFT code and VASP agreed within 0.05 eV on a centre and 1 point on a share nine times in ten, but another choice of orbitals often changes a share by 10 to 60% of itself, and typically moves a centre by 0.1 eV, or by 0.3 for an early metal's d and 0.7 for a metal's p."}, "notes": ["Our DFT code projects the states on free atoms' orbitals, made orthogonal by Löwdin's method, and our own script averages over energy, so counts and shares are approximate.", "A shell's centre is the mean energy of the middle 80% of its filled states, over all its element's atoms, and its marks are the means around their 10% and 90% points. Its count includes its share of the bonds, so a formally empty shell has one too.", "Energies are from the valence-band top, and states are counted down to −12 eV, or −17 for Rb 4p and Cl 3p. A shell may have gaps between its marks, so its centre is a mean and needn't be a level. Weight in a distant band can pull a mark far out, and the centre too.", "The shares of the highest filled and the lowest empty state are means over any states that are degenerate with them. Those within 0.3 eV can differ, since a flatter band nearby can outweigh that state.", "These states are calculated without spin–orbit coupling, which would split Rb 4p.", "The remaining notes are on the crystal's structure and ground state.", "r²SCAN+rVV10 puts Cu's and Ag's filled d levels too high, so such a compound's gap is typically 1 to 2 eV too narrow, and can close."], "caution": "Some of these results are doubtful; see the notes after them.", "values": {"filled_shells": {"Rb 4p": {"electrons_per_atom": 6.0, "centre_eV": -9.55, "lower_mark_eV": -9.6, "upper_mark_eV": -9.5}, "Ag 4d": {"electrons_per_atom": 9.9, "centre_eV": -2.19, "lower_mark_eV": -3.7, "upper_mark_eV": -0.7}, "Cl 3p": {"electrons_per_atom": 5.7, "centre_eV": -2.46, "lower_mark_eV": -4.0, "upper_mark_eV": -0.6}}, "shares_within_0.3_eV_of_the_valence_band_top_percent": {"Cl 3p": 51, "Ag 4d": 47, "the rest": 2}, "shares_within_0.3_eV_of_the_conduction_band_bottom_percent": {"Cl 3p": 16, "Ag 4d": 1, "the rest": 83}, "shares_of_the_highest_filled_state_percent": {"Cl 3p": 54, "Ag 4d": 44, "the rest": 1}, "shares_of_the_lowest_empty_state_percent": {"Cl 3p": 13, "Ag 4d": 1, "the rest": 86}}, "structure": {"cell": {"a": 14.592, "b": 4.235, "c": 9.035, "beta": 112.69}, "sites": [["Rb", "4i", 0.1702, 0, 0.7099], ["Ag", "2a", 0, 0, 0], ["Ag", "4i", 0.4383, 0, 0.7398], ["Cl", "2d", 0, 0.5, 0.5], ["Cl", "4i", 0.1691, 0, 0.3293], ["Cl", "4i", 0.3831, 0, 0.0412]], "relaxed_in": "r²SCAN+rVV10", "starting_structure": "a calculated one from the Alexandria database"}, "ground_state": {"method": "r²SCAN+rVV10", "program": "our DFT code", "energy_above_hull_meV_per_atom": 3, "magnetic_order": "none"}, "notes_on_the_results": {"notes": ["The highest energy at which Rb 4p holds most of the states is −9.40 eV, and the next band begins 4.90 eV above that.", "The rest of the states lies in shells that aren't named, such as most elements' outer s, or in no orbital, as between the atoms. At the conduction-band bottom it is so large that the named shells are a poor description. Most metals' empty p shells aren't projected on, so their neighbours' counts and shares take in part of that weight."]}, "run_times": {"this_property": ["Our DFT code, r²SCAN+rVV10 single point with density of states (10 atoms, 108 k-points, 1,372-point k-mesh for the density of states): 34 s on 16 vCPUs (Intel Xeon)."]}}